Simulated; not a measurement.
{"formula": "Cs2NaYbCl6", "space_group": "Fm-3m", "property": "Bader charges", "method": {"name": "r²SCAN+rVV10, with Bader's analysis of the density", "program": "our DFT code", "known_error": "In our tests on over 100 crystals, our DFT code's and VASP's mean charges of an element differed by 0.01 e in the median, and by about 0.3 e at most, in perchlorates, where our DFT code's match a calculation with all the electrons."}, "notes": ["A Bader charge is not an oxidation state: in a salt it's usually smaller, and in an alloy it also counts how the atoms share the space.", "Our own script averages the atoms' charges, and gives any maximum of the density on a bond between two like atoms of a non-metal or metalloid to those atoms.", "The values leave out spin–orbit coupling.", "The remaining notes are on the crystal's structure and ground state.", "r²SCAN binds trivalent Yb too weakly, by about 0.6 eV for each Yb atom beyond its usual error, and divalent YbCl₂ by 0.4, in our tests against measurement. It also puts Yb's filled 4f levels too high, which narrows the gap of a compound of divalent Yb or closes it.", "Beside the open 4f shell of trivalent Ce, Eu or Yb, the gap in r²SCAN+rVV10 usually opens at the 4f levels, and was 4 to 8 times too narrow in our tests on five oxides.", "With spin–orbit coupling a gap in r²SCAN+rVV10 is usually too narrow, so it needn't be nearer the real one than the gap without.", "r²SCAN+rVV10 can choose the wrong magnetic order, or give one to a crystal that really has none."], "caution": "The crystal's structure or ground state is in some doubt; see the notes after the results.", "values": {"mean_charges_e": {"Cs": 0.88, "Na": 0.88, "Yb": 2.06, "Cl": -0.78}, "mean_basin_volumes_Å3": {"Cs": 37.9, "Na": 8.6, "Yb": 13.4, "Cl": 32.9}}, "structure": {"cell": {"a": 10.569}, "sites": [["Cs", "8c", 0.25, 0.25, 0.25], ["Na", "4a", 0, 0, 0], ["Yb", "4b", 0.5, 0.5, 0.5], ["Cl", "24e", 0.2559, 0, 0]], "relaxed_in": "r²SCAN+rVV10", "starting_structure": "a calculated one from the Materials Project"}, "ground_state": {"method": "r²SCAN+rVV10", "program": "our DFT code", "energy_above_hull_meV_per_atom": 0, "magnetic_order": "antiferromagnetic", "kind_of_order_is_decided_in_this_method": false}, "notes_on_the_results": {"notes": ["The remaining notes are on the crystal's structure and ground state.", "The magnetic order is undecided, since the lowest states are too close to rank with confidence. The spins lie 7.5 Å or more apart and hardly couple, so they would be paramagnetic at all but the lowest temperatures.", "A distortion to a lower symmetry strains the crystal by up to 0.5%, which is averaged out in the structure that is given."]}, "run_times": {"this_property": ["Our DFT code, r²SCAN+rVV10 single point with Bader charges (20 atoms, 64 k-points, spin-polarised): 37 s on 16 vCPUs (AMD EPYC)."]}}